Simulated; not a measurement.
{"material": "amorphous SiO₂/largely crystalline HfO₂ with an oxide layer of 75% Gd and 25% Zr", "family": "dipole layers between amorphous silica and largely crystalline hafnia", "design": {"dopant": "Zr", "codopant": "Gd", "share": 75}, "added_cations_1e14_per_cm2": {"Gd": 5.44, "Zr": 1.81}, "method": "Learned potentials made this structure. NEP89 quenched the two films, and PET-MAD relaxed them, and then, with every mass set to 25 u, melted the middle of the stack at 5000 K, held it at 3200 K for 4.5 ps, cooled it to 1400 K in 9 ps and then to 100 K, and relaxed it. r²SCAN in VASP at 420 eV (PAW, Γ point, dipole correction) then relaxed it for up to 12 steps, towards 0.12 eV/Å. Atoms tagged 0 stayed where the potentials put them, and those tagged 2 moved as one body. A threshold shift is the vacuum step of a blank, which is the same stack with a layer of HfO₂, less this stack's. The learned potential is poor for open 4f shells, so it melted Y in place of Gd, and only the DFT relaxation tells the two apart. There Gd is trivalent, with its 4f electrons held in the core, so their levels are left out of the gap. Our DFT code has no PAW file of Eu, Gd or Yb with 4f in the core, so VASP calculated these cells. The undoped ones are our DFT code's.", "check_against_measurements": "This method missed its check: for six elements, differences between mean shifts were 0.32 V off, where 0.25 was allowed and predicting no change gives 0.44. That supports a large change's direction, and not its size. The other quantities are unchecked. Measured with Gd alone, in other stacks: about −0.35 V from a cap of unknown dose, though +0.11 V without the gate's silicon overlayer (Caraveo-Frescas et al., Applied Physics Letters, 2012). No measured shift was compared for Zr.", "limits": "There is no silicon channel, gate metal or fixed charge, and the layer was put at the interface by hand. The potentials have no explicit long-range electrostatics. PET-MAD's energies favour large dipoles more than r²SCAN's do, so it probably exaggerates differences between layers. The slab's free faces can set its gap. The melt's height is fixed by an assumed volume for each oxide, which the added thickness mostly repeats.", "note": "This is one small glass. Its step scatters from glass to glass by 0.6 to 1.2 V, depending on the layer, so only the mean of many is a prediction. A state's shares are of its weight inside VASP's PAW spheres, and another division would give other shares.", "zero_of_the_shifts": "The blank only adds HfO₂ to HfO₂, which should shift nothing, yet its vacuum step lies 0.26 ± 0.05 V from that of the stack with no layer, for an unknown cause. So the zero of these shifts is unsure by about that much, and those from the blank were mostly more negative than the measured ones. This layer's mean shift is negative from the blank and positive from the stack with no layer, so the calculation doesn't show which way it moves a threshold.", "threshold_shift_of_all_cells_V": {"mean": -0.244, "standard_error": 0.07, "cells": 128, "mean_from_the_stack_with_no_layer": 0.021}, "r2SCAN": {"vacuum_step_hafnia_less_silica_eV": -0.3, "slab_gap_eV": 4.153, "highest_filled_state_shares": {"Si": 0.0, "O": 0.95, "Hf": 0.05, "Gd": 0.0, "Zr": 0.0}, "lowest_empty_state_shares": {"Si": 0.02, "O": 0.17, "Hf": 0.2, "Gd": 0.24, "Zr": 0.38}, "threshold_shift_V": -1.613, "largest_force_left_eV_per_angstrom": 0.096, "dopants": {"Gd": {"effective_coordination_number": 5.41, "oxygen_bond_angstrom": 2.287, "share_of_its_oxygens_on_Si": 0.42, "share_of_its_oxygens_on_Hf": 0.65}, "Zr": {"effective_coordination_number": 5.68, "oxygen_bond_angstrom": 2.09, "share_of_its_oxygens_on_Si": 0.17, "share_of_its_oxygens_on_Hf": 0.83}}, "Si_O_Si_bridges": 43, "oxygens_on_one_Si": 10, "O_O_bonds": 0}, "structure_from_the_learned_potentials": {"cell_angstrom": [10.5, 10.5, 29.0], "elements": "Si Si O O O O Si Si O Si Si Si O O Si O O O O O Si Si Si O Si Si O O Si Si O Si O O O O O Si Si O O O O O O O O O O O Si O Si O O O Si O O O Si O O O O O O O O Si Si O O O O O O O O Hf Hf O Hf Hf O O Hf O O Hf Hf O O O Hf O O O O O O O Hf O O Hf Hf Hf Hf O O Hf Hf O O O Hf Hf O O O O O O Hf O O Hf Hf O O O O Hf O O Hf O O O Hf O Hf O O O O O Gd O Gd Zr O O O Gd O O Gd Zr O O Gd Gd O", "tags": "010100010111011111010101011000001110111100011011101101011010000110011010122222112222222112211212121211111112222112212221112122121212211111221111111111111111111111111", "positions_angstrom": [[0.085, 1.847, 6.186], [0.954, 8.002, 9.097], [5.733, 1.923, 8.849], [0.187, 4.291, 12.471], [9.48, 2.924, 5.555], [9.494, 8.159, 6.126], [8.336, 3.964, 6.182], [3.104, 3.348, 11.368], [6.788, 7.422, 5.896], [1.392, 5.381, 12.71], [6.779, 2.043, 10.084], [4.689, 2.955, 14.09], [6.843, 3.628, 5.607], [4.822, 10.258, 13.082], [5.177, 7.817, 10.995], [2.662, 4.869, 11.831], [5.642, 6.233, 11.003], [1.716, 2.498, 11.333], [8.656, 5.58, 6.077], [0.818, 6.806, 12.208], [0.212, 9.227, 6.477], [0.14, 2.949, 11.416], [4.4, 2.756, 8.454], [9.703, 2.025, 12.303], [8.275, 7.118, 6.558], [8.874, 6.816, 9.513], [0.868, 8.707, 10.563], [4.267, 8.167, 5.115], [3.259, 9.254, 5.865], [3.869, 7.798, 8.233], [1.657, 8.867, 5.754], [5.261, 3.991, 5.868], [3.471, 2.787, 15.182], [8.062, 5.514, 9.997], [10.021, 8.746, 13.077], [4.216, 2.88, 5.243], [6.352, 8.795, 11.602], [6.301, 10.284, 12.359], [6.858, 5.128, 10.999], [3.724, 3.289, 9.857], [1.594, 2.156, 5.637], [10.28, 0.24, 5.99], [2.362, 7.375, 8.661], [4.872, 8.107, 9.446], [4.137, 2.841, 12.542], [8.092, 7.309, 8.178], [8.25, 1.763, 9.443], [1.63, 5.611, 14.296], [6.556, 3.568, 10.687], [3.715, 9.208, 7.435], [6.772, 5.318, 14.019], [8.988, 7.716, 10.882], [5.203, 6.975, 5.794], [7.383, 5.222, 12.529], [8.313, 3.641, 7.762], [7.39, 10.39, 13.546], [10.379, 8.064, 11.683], [0.012, 2.103, 7.788], [10.437, 6.709, 9.06], [4.516, 6.73, 7.234], [3.172, 1.799, 5.914], [5.078, 5.465, 5.168], [3.427, 1.845, 7.525], [2.322, 9.838, 13.716], [10.119, 3.408, 9.938], [3.462, 0.288, 5.358], [4.916, 3.97, 7.48], [5.96, 2.055, 14.547], [6.454, 0.958, 11.246], [9.313, 2.744, 8.656], [3.66, 9.109, 13.183], [0.502, 9.185, 8.096], [8.77, 0.899, 18.291], [4.386, 4.24, 22.072], [1.91, 2.484, 23.83], [4.719, 5.989, 23.884], [9.969, 2.482, 23.885], [1.91, 5.987, 23.831], [8.75, 9.999, 15.963], [9.621, 5.907, 18.559], [3.276, 9.486, 22.357], [7.159, 9.488, 23.829], [5.864, 7.735, 23.459], [0.612, 4.231, 23.46], [4.386, 0.737, 22.073], [1.858, 7.737, 21.872], [0.611, 7.733, 23.459], [3.921, 9.397, 16.501], [8.448, 7.652, 18.192], [0.615, 0.732, 23.46], [8.527, 9.485, 22.357], [7.955, 4.622, 14.88], [8.338, 5.921, 20.18], [9.639, 0.734, 22.072], [4.454, 2.466, 18.614], [7.109, 7.733, 21.872], [3.751, 7.877, 14.266], [1.91, 9.484, 23.83], [0.564, 9.521, 19.23], [7.16, 5.988, 23.832], [8.424, 2.19, 15.979], [2.963, 9.548, 20.201], [7.035, 4.204, 19.794], [3.076, 4.057, 18.196], [5.873, 2.328, 19.921], [1.537, 7.751, 19.733], [1.64, 4.174, 19.75], [3.275, 5.988, 22.357], [5.861, 0.735, 23.46], [4.718, 9.485, 23.884], [7.156, 2.484, 23.829], [4.953, 7.701, 15.853], [9.978, 9.018, 17.302], [9.969, 5.983, 23.882], [1.859, 4.236, 21.874], [3.094, 7.642, 18.521], [8.526, 2.482, 22.358], [8.526, 5.983, 22.357], [4.716, 2.489, 23.885], [8.275, 9.452, 20.294], [5.88, 6.052, 19.9], [0.47, 4.414, 17.893], [9.636, 4.231, 22.073], [8.294, 2.598, 20.301], [3.276, 2.488, 22.357], [7.108, 0.735, 21.873], [3.038, 2.464, 20.196], [5.861, 4.237, 23.461], [9.989, 2.435, 17.602], [7.106, 4.237, 21.874], [0.49, 7.293, 17.999], [1.859, 0.738, 21.872], [9.637, 7.734, 22.07], [7.051, 7.834, 19.628], [5.543, 7.637, 17.957], [3.052, 5.796, 20.2], [7.431, 0.77, 19.745], [3.976, 5.991, 16.495], [4.387, 7.737, 22.07], [9.969, 9.483, 23.884], [1.636, 0.768, 19.567], [0.481, 5.901, 20.067], [4.329, 5.938, 18.573], [0.985, 1.135, 17.554], [1.113, 9.38, 16.196], [5.383, 4.474, 14.286], [5.901, 1.584, 17.229], [9.796, 7.603, 15.67], [8.215, 8.426, 14.485], [0.479, 2.47, 19.628], [9.46, 3.061, 14.21], [7.002, 0.544, 15.701], [5.972, 9.722, 19.412], [3.808, 8.229, 11.786], [8.299, 4.232, 18.064], [2.159, 4.422, 16.137], [5.595, 4.208, 18.183], [0.488, 2.966, 15.692], [6.798, 3.581, 16.458], [4.216, 9.347, 18.515], [3.345, 0.769, 18.221], [6.373, 9.156, 15.683], [1.149, 7.983, 14.563], [2.448, 0.484, 15.942], [6.511, 6.809, 14.578]]}, "structure_after_r2SCAN": {"cell_angstrom": [10.5, 10.5, 29.0], "elements": "Si Si O O O O Si Si O Si Si Si O O Si O O O O O Si Si Si O Si Si O O Si Si O Si O O O O O Si Si O O O O O O O O O O O Si O Si O O O Si O O O Si O O O O O O O O Si Si O O O O O O O O Hf Hf O Hf Hf O O Hf O O Hf Hf O O O Hf O O O O O O O Hf O O Hf Hf Hf Hf O O Hf Hf O O O Hf Hf O O O O O O Hf O O Hf Hf O O O O Hf O O Hf O O O Hf O Hf O O O O O Gd O Gd Zr O O O Gd O O Gd Zr O O Gd Gd O", "tags": "010100010111011111010101011000001110111100011011101101011010000110011010122222112222222112211212121211111112222112212221112122121212211111221111111111111111111111111", "positions_angstrom": [[0.085, 1.847, 6.186], [0.94, 7.969, 9.072], [5.733, 1.923, 8.849], [0.183, 3.992, 12.454], [9.48, 2.924, 5.555], [9.494, 8.159, 6.126], [8.336, 3.964, 6.182], [3.083, 3.168, 11.304], [6.788, 7.422, 5.896], [1.329, 5.147, 12.649], [6.794, 1.956, 10.075], [4.698, 2.684, 13.93], [6.843, 3.628, 5.607], [4.827, 10.064, 12.998], [5.192, 7.686, 10.914], [2.64, 4.654, 11.832], [5.621, 6.097, 10.84], [1.718, 2.3, 11.178], [8.656, 5.58, 6.077], [0.755, 6.538, 12.063], [0.212, 9.227, 6.477], [0.15, 2.744, 11.312], [4.4, 2.756, 8.454], [9.721, 1.711, 12.065], [8.275, 7.118, 6.558], [8.878, 6.735, 9.468], [0.863, 8.6, 10.564], [4.267, 8.167, 5.115], [3.259, 9.254, 5.865], [3.869, 7.798, 8.233], [1.657, 8.867, 5.754], [5.261, 3.991, 5.868], [3.502, 2.551, 15.038], [8.065, 5.41, 9.882], [10.076, 8.537, 13.057], [4.216, 2.88, 5.243], [6.38, 8.613, 11.574], [6.312, 10.124, 12.287], [6.88, 5.05, 10.916], [3.721, 3.289, 9.819], [1.594, 2.156, 5.637], [10.28, 0.24, 5.99], [2.362, 7.375, 8.661], [4.929, 8.099, 9.388], [4.108, 2.538, 12.406], [8.092, 7.309, 8.178], [8.26, 1.726, 9.407], [1.569, 5.39, 14.223], [6.613, 3.46, 10.748], [3.715, 9.208, 7.435], [6.813, 5.038, 13.887], [8.986, 7.584, 10.858], [5.203, 6.975, 5.794], [7.421, 5.31, 12.42], [8.313, 3.641, 7.762], [7.426, 10.222, 13.451], [10.393, 7.884, 11.647], [0.012, 2.103, 7.788], [10.435, 6.666, 8.976], [4.516, 6.73, 7.234], [3.172, 1.799, 5.914], [5.078, 5.465, 5.168], [3.427, 1.845, 7.525], [2.332, 9.592, 13.652], [10.119, 3.403, 9.917], [3.462, 0.288, 5.358], [4.916, 3.97, 7.48], [5.955, 1.784, 14.418], [6.457, 0.807, 11.176], [9.313, 2.744, 8.656], [3.674, 8.895, 13.092], [0.502, 9.185, 8.096], [8.772, 0.443, 18.131], [4.336, 3.873, 21.846], [1.86, 2.118, 23.604], [4.669, 5.623, 23.657], [9.919, 2.116, 23.658], [1.86, 5.62, 23.604], [8.702, 9.663, 15.829], [9.571, 5.566, 18.367], [3.226, 9.12, 22.13], [7.109, 9.121, 23.602], [5.814, 7.369, 23.232], [0.562, 3.865, 23.233], [4.336, 0.371, 21.847], [1.809, 7.37, 21.645], [0.562, 7.366, 23.232], [3.846, 9.046, 16.329], [8.388, 7.296, 18.01], [0.565, 0.366, 23.233], [8.477, 9.119, 22.13], [7.977, 4.196, 14.623], [8.29, 5.565, 19.976], [9.589, 0.367, 21.846], [4.404, 2.124, 18.458], [7.059, 7.366, 21.645], [3.818, 7.601, 14.086], [1.86, 9.118, 23.604], [0.517, 9.166, 19.099], [7.11, 5.621, 23.605], [8.394, 1.849, 15.922], [2.914, 9.195, 20.0], [6.993, 3.851, 19.597], [3.029, 3.716, 18.034], [5.828, 1.971, 19.741], [1.496, 7.387, 19.532], [1.58, 3.825, 19.559], [3.225, 5.622, 22.131], [5.812, 0.369, 23.233], [4.668, 9.119, 23.657], [7.107, 2.118, 23.602], [4.934, 7.37, 15.716], [9.892, 8.723, 17.214], [9.92, 5.617, 23.655], [1.809, 3.869, 21.647], [3.046, 7.289, 18.317], [8.476, 2.116, 22.132], [8.476, 5.617, 22.13], [4.666, 2.122, 23.659], [8.211, 9.082, 20.084], [5.835, 5.708, 19.701], [0.398, 4.047, 17.703], [9.586, 3.865, 21.847], [8.248, 2.231, 20.057], [3.226, 2.121, 22.13], [7.059, 0.368, 21.646], [2.991, 2.112, 20.004], [5.811, 3.87, 23.234], [9.931, 2.055, 17.494], [7.056, 3.87, 21.648], [0.43, 6.97, 17.828], [1.809, 0.371, 21.646], [9.587, 7.368, 21.843], [6.997, 7.48, 19.432], [5.497, 7.299, 17.786], [2.995, 5.454, 19.995], [7.376, 0.396, 19.55], [3.966, 5.65, 16.322], [4.338, 7.371, 21.844], [9.919, 9.116, 23.657], [1.595, 0.41, 19.412], [0.434, 5.542, 19.86], [4.286, 5.598, 18.397], [0.91, 0.776, 17.465], [1.033, 9.105, 16.136], [5.412, 4.195, 14.002], [5.852, 1.247, 17.082], [9.741, 7.287, 15.559], [8.181, 8.107, 14.333], [0.44, 2.127, 19.477], [9.438, 2.55, 14.073], [6.962, 0.222, 15.585], [5.941, 9.39, 19.172], [3.8, 8.08, 11.659], [8.242, 3.906, 17.888], [2.099, 4.085, 15.985], [5.531, 3.862, 18.044], [0.527, 2.462, 15.535], [6.738, 3.28, 16.285], [4.161, 9.008, 18.32], [3.297, 0.438, 18.049], [6.302, 8.86, 15.483], [1.149, 7.703, 14.529], [2.364, 0.244, 15.802], [6.542, 6.423, 14.662]]}, "run_times": ["melt and quench of 2 cells with the learned potential PET-MAD, 64 runs (165 atoms): 2,067 to 12,737 s each on 4 vCPUs (AMD EPYC, Intel Xeon).", "r²SCAN relaxation in VASP, 128 runs (165 atoms): 1,001 to 4,158 s each on 16 vCPUs (AMD EPYC, Intel Xeon).", "HSE06 single point in VASP, 4 runs (165 atoms): 1,374 to 1,859 s each on 16 vCPUs (AMD EPYC, Intel Xeon)."]}